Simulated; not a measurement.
{"formula": "ScCo3Ge2", "space_group": "C2/m", "property": "relaxed structure and formation energy", "method": {"name": "r²SCAN", "program": "dft", "known_error": "On magnetic metals in our tests, it missed measured formation enthalpies by 0.08 eV per atom and volumes by 2% on average. Its competing phases and elements may have used any of our builds. Put on one zero, their energies agreed within 0.13 meV per atom in nine of ten, but about one magnetic run in fifty ended in another state."}, "notes": ["A learned potential took the relaxation's first steps, and DFT finished it. No distortion of lower symmetry was looked for, except any that an order of spins or orbitals brings, so the crystal may be unstable against one.", "The hull is built from a list of measured and predicted phases of these elements, in the same method. Most of those were relaxed by a learned potential and then loosely by DFT, which in a few left the potential's cell as it was.", "In our tests the cohesive energies of 22 transition metals missed by 0.4 eV per atom on average, and a compound carries its elements' errors in proportion.", "The states at the Fermi level are averaged over about 0.1 eV.", "A label such as Sc1 counts that element's sites, in the structure's order.", "The formation energy is relative to hcp Sc (ferromagnetic in r²SCAN, unlike the real metal; the moments lower that metal by about 40 meV per Sc atom), ferromagnetic fcc Co (lower in r²SCAN than its usual form) and diamond Ge.", "Our list of phases has no other structure of this formula, so none was compared.", "r²SCAN puts the magnetic metals Cr, Fe and Co too low in energy beside many of their compounds, so one that has been made can seem unstable, most of all where that element is among its competing phases. In our tests, the formation energies of CoSb, Co₂P, Zr₂Co, HfCo₂, FeGe, FeSi and Cr₃Si lay about 0.1 to 0.2 eV per atom above measured ones, but those of Pt's alloys with Cr or Fe (CrPt₃, FePt, FePt₃ and Fe₃Pt) lay about as far below.", "r²SCAN can give a metal moments that are too large, or that the real one lacks, and can choose the wrong order."], "structure": {"cell": {"a": 15.283, "b": 3.872, "c": 8.884, "beta": 106.52}, "sites": [["Sc", "2a", 0, 0, 0], ["Sc", "4i", 0.1635, 0, 0.7176], ["Co", "2d", 0, 0.5, 0.5], ["Co", "4i", 0.0385, 0, 0.3679], ["Co", "4i", 0.2058, 0, 0.394], ["Co", "4i", 0.3191, 0, 0.0225], ["Co", "4i", 0.384, 0, 0.8081], ["Ge", "4i", 0.1977, 0, 0.1325], ["Ge", "4i", 0.3537, 0, 0.5321], ["Ge", "4i", 0.4598, 0, 0.2104]], "relaxed_in": "r²SCAN", "before_relaxation": {"source": "a calculated one from the Alexandria database", "space_group": "C2/m", "cell": {"a": 15.352, "b": 3.769, "c": 9.048, "beta": 106.61}, "sites": [["Sc", "2a", 0, 0, 0], ["Sc", "4i", 0.1672, 0, 0.7161], ["Co", "2d", 0, 0.5, 0.5], ["Co", "4i", 0.0419, 0, 0.3493], ["Co", "4i", 0.2099, 0, 0.3935], ["Co", "4i", 0.3192, 0, 0.0331], ["Co", "4i", 0.3838, 0, 0.7995], ["Ge", "4i", 0.1918, 0, 0.1287], ["Ge", "4i", 0.3578, 0, 0.5334], ["Ge", "4i", 0.4602, 0, 0.2159]]}}, "values": {"formation_energy_eV_per_atom": -0.338, "energy_above_hull_meV_per_atom": 59, "cohesive_energy_eV_per_atom": 4.67, "band_gap_eV": 0.0, "states_at_fermi_level_per_eV_per_atom": 0.42, "unenhanced_sommerfeld_coefficient_mJ_per_K2_per_mol_of_atoms": 0.99, "density_g_per_cm3": 7.26, "volume_Å3_per_atom": 14.0, "magnetic_order": "antiferromagnetic", "kind_of_order_is_decided_in_this_method": true, "net_moment_μB_per_formula_unit": 0.0, "dimensions_of_bonding": 3, "is_polar": false, "nearest_neighbours_Å": {"Co–Ge": 2.24, "Co–Co": 2.38, "Sc–Co": 2.84, "Sc–Ge": 2.88}, "neighbours": {"Sc1": "6 Co (4 at 2.84 and 2 at 3.15 Å) and 6 Ge (4 at 2.88 and 2 at 2.91 Å)", "Sc2": "6 Ge at 2.90 Å and 11 Co at 2.96 to 3.31 Å", "Co1": "4 Ge (2 at 2.33 and 2 at 2.47 Å) and 4 Co at 2.42 Å", "Co2": "6 Co (3 at 2.42 to 2.50 and 3 at 2.91 to 2.94 Å), 4 Ge (2 at 2.49 and 2 at 2.53 Å) and 3 Sc (1 at 2.96 and 2 at 3.15 Å)", "Co3": "4 Ge (1 at 2.24, 1 at 2.29 and 2 at 2.31 Å), 5 Co (1 at 2.50, 2 at 2.73 and 2 at 2.77 Å) and 3 Sc (1 at 3.12 and 2 at 3.14 Å) [distorted cuboctahedron]", "Co4": "4 Ge (1 at 2.32, 1 at 2.33 and 2 at 2.35 Å), 3 Co (1 at 2.38 and 2 at 2.81 Å) and 3 Sc (2 at 2.97 and 1 at 3.05 Å)", "Co5": "4 Ge (1 at 2.36 and 3 at 2.44 Å), 5 Co (1 at 2.38, 2 at 2.73 and 2 at 2.94 Å) and 3 Sc (2 at 2.84 and 1 at 3.24 Å)", "Ge1": "6 Co at 2.29 to 2.44 Å and 3 Sc (2 at 2.90 and 1 at 2.91 Å)", "Ge2": "7 Co at 2.24 to 2.53 Å and 2 Sc at 2.90 Å", "Ge3": "5 Co at 2.32 to 2.49 Å and 4 Sc (2 at 2.88 and 2 at 2.90 Å)"}, "shortest_distances_of_other_pairs_Å": {"Ge–Ge": 3.11, "Sc–Sc": 3.87}, "lowest_mixture_of_other_formulas": [{"formula": "Sc4Co7Ge6", "space_group": "Im-3m", "share_of_atoms": 0.708, "formation_energy_eV_per_atom": -0.536, "structure_is_from": "the Materials Project"}, {"formula": "CoGe", "space_group": "Pnma", "share_of_atoms": 0.167, "formation_energy_eV_per_atom": -0.104, "structure_is_by_analogy": true}, {"formula": "Co", "share_of_atoms": 0.125}], "energy_above_that_mixture_meV_per_atom": 59}, "run_times": {"relaxation_and_ground_state": ["The learned potential PET-OMat, first guess at the structure, which DFT may not use (18 atoms): 7 s on 4 vCPUs (AMD EPYC).", "r²SCAN single point (18 atoms, 36 k-points, spin-polarised): 91 s on 4 vCPUs (Intel Xeon).", "r²SCAN single point, 73 runs: from 12 s (18 atoms, 144 k-points, light settings) to 4.1 min (36 atoms, 72 k-points, spin-polarised, light settings) on 16 vCPUs, summing to 74 min.", "r²SCAN relaxation, 6 runs: from 64 s (18 atoms, 160 k-points, 9 steps) to 5.8 min (36 atoms, 80 k-points, spin-polarised, 6 steps) on 16 vCPUs (Intel Xeon), summing to 16 min.", "r²SCAN single point with band energies (36 atoms, 216 k-points, bands at 155 k-points, spin-polarised): 5.5 min on 16 vCPUs (Intel Xeon).", "Together these used 26 vCPU-hours."]}}